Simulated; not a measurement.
{"formula": "Fe3Am(BO3)4", "space_group": "C2", "property": "Bader charges", "method": {"name": "r²SCAN+U (U = 2.5 eV on Fe), with Bader's analysis of the density", "program": "our DFT code", "known_error": "In our tests on over 100 crystals, our DFT code's and VASP's mean charges of an element differed by 0.01 e in the median, and by about 0.3 e at most, in perchlorates, where our DFT code's match a calculation with all the electrons."}, "notes": ["A Bader charge is not an oxidation state: in a salt it's usually smaller, and in an alloy it also counts how the atoms share the space.", "Our own script averages the atoms' charges, and gives any maximum of the density on a bond between two like atoms of a non-metal or metalloid to those atoms.", "The values leave out spin–orbit coupling.", "The remaining notes are on the crystal's structure and ground state.", "Nearly all the compounds of Am from which the hull is built are copies of like elements' compounds, so a missing competing phase is likelier than usual.", "A partly filled 5f shell has several states in r²SCAN, and a calculation can end in one that is up to 0.1 eV per atom above the lowest, with another gap and another ranking of the magnetic orders. An order of the 5f electrons can distort a crystal far more here than it really does: in our tests it strained a cubic one by 3.5%. In our tests against measurement, r²SCAN bound trivalent americium too weakly, by about 0.8 eV for each Am atom, and tetravalent by 0.4. So it can make americium divalent where it really isn't.", "The ground state's moments on americium are the spins alone, without the orbital moments that spin–orbit coupling brings. In trivalent americium, the usual kind, the orbital moment cancels the spin, so americium may really have no moment.", "r²SCAN puts the filled 5f levels of americium too high and the empty ones too low, so the real gap may be much wider than r²SCAN's, as it was by 1.5 to 2 eV in our tests of three dioxides.", "With spin–orbit coupling a gap in r²SCAN+U is usually too narrow, so it needn't be nearer the real one than the gap without.", "r²SCAN+U can choose the wrong magnetic order, or give one to a crystal that really has none."], "caution": "The crystal's structure or ground state is in some doubt; see the notes after the results.", "structure": {"cell": {"a": 7.668, "b": 9.44, "c": 6.141, "beta": 113.95}, "sites": [["Fe", "2a", 0, 0, 0], ["Fe", "4c", 0.2202, 0.3306, 0.5357], ["Am", "2a", 0, 0.5831, 0], ["B", "2b", 0, 0.0503, 0.5], ["B", "2b", 0, 0.6059, 0.5], ["B", "4c", 0.2214, 0.2793, 0.0531], ["O", "2b", 0, 0.1963, 0.5], ["O", "2b", 0, 0.4605, 0.5], ["O", "4c", 0.0707, 0.9783, 0.3574], ["O", "4c", 0.0989, 0.6737, 0.3901], ["O", "4c", 0.1705, 0.3644, 0.1975], ["O", "4c", 0.1939, 0.8355, 0.0883], ["O", "4c", 0.2076, 0.1338, 0.0468]], "relaxed_in": "r²SCAN+U (U = 2.5 eV on Fe)", "starting_structure": "a guess, made by putting other elements into another crystal's structure, with its cell estimated from like compounds, by learned potentials and a fit to DFT's volumes"}, "values": {"mean_charges_e": {"Fe": 2.02, "Am": 2.2, "B": 2.42, "O": -1.49}, "mean_basin_volumes_Å3": {"Fe": 7.6, "Am": 17.2, "B": 1.5, "O": 13.1}}, "ground_state": {"method": "r²SCAN+U", "program": "our DFT code", "energy_above_hull_meV_per_atom": 15, "magnetic_order": "antiferromagnetic"}, "notes_on_the_results": {"notes": ["The remaining notes are on the crystal's structure and ground state.", "The crystal's relaxation began in space group R32 with 20 atoms in the primitive cell, and didn't keep that symmetry.", "The ground state's band edges weren't searched for again with spin–orbit coupling, so its gap with that may be too wide."]}, "run_times": {"this_property": ["Our DFT code, r²SCAN+U single point with Bader charges (40 atoms, 108 k-points, spin-polarised): 3.9 min on 16 vCPUs (Intel Xeon)."]}}